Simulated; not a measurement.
{"formula": "SrGa2", "space_group": "P6/mmm", "property": "surface energy and work function", "of": {"face": "(0 0 0 1)", "termination": "half a plane of Sr, with 2 Ga at 2.39 Å beneath it as cut"}, "method": {"name": "r²SCAN on a slab", "program": "dft", "known_error": "In our r²SCAN tests, work functions were 0.2 eV too low on average and up to 0.7 (37 faces of 16 crystals), and five elements' mean surface energies within 21% of measurement; compounds' are untested."}, "notes": ["Those differ slightly, which adds to the error of any difference between the runs, and can by itself fail a check.", "The surface stress is rough: in our test on one face of a metal, it went from 0.8 to 1.9 N/m with the mesh and the thickness.", "The cut leaves half of one plane on each side, and a face that ends in a whole plane can have very different values.", "The cut breaks 37.2 Sr–Ga (3.45 Å) bonds per nm², for the two new faces together.", "The slab is bare and stoichiometric. A learned potential (PET-OMat) chose its cut and starting positions, from which r²SCAN relaxed it. A reconstruction may have been missed, and no other thickness was tried."], "caution": "The crystal's structure or ground state is in some doubt; see the notes after the results.", "structure": {"cell": {"a": 4.313, "c": 4.78}, "sites": [["Sr", "1a", 0, 0, 0], ["Ga", "2d", "1/3", "2/3", 0.5]], "relaxed_in": "r²SCAN", "starting_structure": "a calculated one from the Materials Project", "slab": {"atoms": 18, "thickness_A": 14.3, "surface_cell": {"a": 4.31, "b": 7.47, "gamma": 90.0}}}, "values": {"surface_energy_J_per_m2": 1.01, "work_function_eV": 1.7, "tensile_surface_stress_averaged_over_directions_N_per_m": -0.7, "outer_atoms_move_out_from_slab_middle_A": {"Sr": -0.45}}, "ground_state": {"method": "r²SCAN", "program": "dft", "energy_above_hull_meV_per_atom": 0, "magnetic_order": "none"}, "notes_on_the_results": {"notes": ["Another cut of this face gives 1.08 J/m², as the mean of its two sides.", "The remaining notes are on the crystal's structure and ground state.", "Learned potentials relaxed some other structures of this formula and put them higher, and DFT didn't calculate them, so one may still be lower."]}, "run_times": {"this_property": ["The learned potential PET-OMat, first guess at the structure, which DFT may not use (3 atoms): 8 s on 4 vCPUs (Intel Xeon).", "The learned potential PET-OMat, screening and relaxations of candidate slabs, 3 runs (at most 112 atoms): from 24 s (1 face) to 1.7 min (12 faces) on 16 vCPUs, summing to 2.6 min.", "r²SCAN relaxation in a fixed cell, 2 runs (81 k-points, cell with vacuum): 22 s (9 atoms, 5 steps) and 87 s (15 atoms, 6 steps) on 4 vCPUs.", "r²SCAN relaxation in a fixed cell, 2 runs (cell with vacuum, 5 steps): 19 s (18 atoms, 45 k-points) and 37 s (24 atoms, 36 k-points) on 16 vCPUs (AMD EPYC).", "r²SCAN single point, 5 runs: from 5 s (3 atoms, 2,366 k-points) to 56 s (3 atoms, 3,887 k-points) on 4 vCPUs, summing to 3.0 min.", "r²SCAN single point, 2 runs: 10 s (6 atoms, 1,456 k-points) and 30 s (24 atoms, 78 k-points, cell with vacuum) on 16 vCPUs (AMD EPYC).", "r²SCAN single point (18 atoms, 104 k-points, cell with vacuum): 57 s on 16 vCPUs (AMD EPYC).", "Together these used 1.7 vCPU-hours.", "These runs were for 4 cuts of its faces together."]}}